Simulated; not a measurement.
{"formula": "SrIn2N2", "space_group": "P6_3/mmc", "property": "large polarons", "method": {"name": "r²SCAN, by Fröhlich's model and Feynman's solution of it, from the band masses, the Born charges and the vibrations at Γ", "program": "dft", "known_error": "In our tests on six simple semiconductors and halides, the electrons' coupling lay within 20% of the value that follows from measurements in five (listed by Devreese, arXiv:cond-mat/0004497) and was half of it in CuCl (whose measured phonon we took from memory), and holes, edges of d or f bands and compounds of Pb, Bi or Po weren't tested."}, "notes": ["Spin–orbit coupling is left out. Where an edge is made of the levels of In, other than s levels, it can change that carrier's mass severalfold, and the other values change with the mass.", "Masses are in electron masses, at the polar phonons' energy from each band edge, and α is the Fröhlich coupling. The model leaves out short-range forces, which can trap a carrier whatever its α."], "caution": "Some of these results are doubtful; see the notes after them.", "structure": {"cell": {"a": 3.51, "c": 16.485}, "sites": [["Sr", "2a", 0, 0, 0], ["In", "4f", "1/3", "2/3", 0.1652], ["N", "4f", "1/3", "2/3", 0.6019]], "relaxed_in": "r²SCAN", "starting_structure": "a guess, made by putting other elements into another crystal's structure, and relaxing or resizing it with learned potentials"}, "values": {"electron_frohlich_coupling": 0.312, "electron_polaron_binding_meV": 19, "electron_polaron_mass_m_e": 0.13, "hole_frohlich_coupling": 0.736, "hole_polaron_binding_meV": 46, "hole_polaron_mass_m_e": 0.47, "mean_longitudinal_polar_phonon_meV": 61}, "ground_state": {"method": "r²SCAN", "program": "dft", "energy_above_hull_meV_per_atom": 0, "magnetic_order": "none"}, "notes_on_the_results": {"notes": ["ε∞ is 8.52 and ε₀ is 17.7, and 1/ε∞ − 1/ε₀, as a mean over directions, is 0.0608. The longitudinal polar modes that screen most lie at about 62 meV.", "Electrons, at Γ: the conductivity mass is 0.12, and α uses ⟨√m⟩² = 0.12. Summed over the polar modes, α is 0.31, and with a mean phonon of 61 meV the length √(ħ/2mω) is 23.2 Å. The polaron is bound by 19.0 meV, and its mass is 0.13.", "Holes, at Γ: the conductivity mass is 0.37, and α uses ⟨√m⟩² = 0.65. Summed over the polar modes, α is 0.74, and with a mean phonon of 62 meV the length √(ħ/2mω) is 9.7 Å. The polaron is bound by 45.9 meV, and its mass is 0.47. With the band's anisotropy, the coupling adds to the polaron's mass, to first order, as α = 1.40 would in a round band. By direction and band, the masses run from about 0.074 to 3.2 or more, so one mass stands for them only roughly.", "Each band within 0.12 eV of an edge is calculated out to 0.4 Å⁻¹ from it, and interpolated smoothly between the calculated directions. The conductivity mass is from the carriers' mean squared speed in those bands, by Boltzmann's weights. Their kT is set to two fifths of the phonons' energy, so that a parabolic band's current would be carried at that energy.", "For the coupling and the range of masses, a band is taken as a parabola in each direction, which understates α and the polaron's mass where it flattens further out. Where it doesn't reach the phonons' energy, the parabola is fitted where it comes nearest to that, and is rough. In the coupling, a split-off band counts by its Boltzmann factor at 300 K, or is left out if it's over 0.04 eV away and flat in some direction. A polaron's mass is the conductivity mass times the factor that Feynman's whole solution gives for the ellipsoid that best fits its band.", "With so narrow a calculated gap, ε∞ and a light band's mass can be far off, and the polarons' values with them.", "The remaining notes are on the crystal's structure and ground state.", "At its size, the gap in r²SCAN is typically 20 to 40% too narrow, by our tests, and can be under half the real one."]}, "run_times": {"this_property": ["r²SCAN DFPT Γ-point phonons, permittivity and Born charges with their ground state (10 atoms, 363 k-points, further k-points of its own for the field's response): 62 s on 16 vCPUs (Intel Xeon).", "r²SCAN single point with band energies (10 atoms, 162 k-points, bands at 42 k-points): 15 s on 4 vCPUs (Intel Xeon).", "Together these used 18 vCPU-minutes."]}}